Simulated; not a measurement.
{"formula": "MgZrS3", "space_group": "P2_1/m", "property": "relaxed structure and formation energy", "method": {"name": "r²SCAN", "program": "dft", "known_error": "On compounds other than oxides and halides in our tests, it missed measured formation enthalpies by 0.06 eV per atom and volumes by 1.6% on average. Its competing phases and elements may have used any of our builds. Put on one zero, their energies agreed within 0.13 meV per atom in nine of ten, but about one magnetic run in fifty ended in another state."}, "notes": ["A learned potential took the relaxation's first steps, and DFT finished it. No distortion of lower symmetry was looked for, except any that an order of spins or orbitals brings, so the crystal may be unstable against one.", "The hull is built from a list of measured and predicted phases of these elements, in the same method. Most of those were relaxed by a learned potential and then loosely by DFT, which in a few left the potential's cell as it was.", "In our tests the cohesive energies of 22 transition metals missed by 0.4 eV per atom on average, and a compound carries its elements' errors in proportion.", "A label such as S1 counts that element's sites, in the structure's order.", "The formation energy is relative to hcp Mg, ω-Zr (lower in r²SCAN than its usual form) and orthorhombic S₈.", "The gap in r²SCAN is typically 20 to 30% too narrow, by our tests."], "structure": {"cell": {"a": 6.507, "b": 3.72, "c": 9.065, "beta": 101.44}, "sites": [["Mg", "2e", 0.2179, 0.25, 0.4615], ["Zr", "2e", 0.3468, 0.25, 0.8341], ["S", "2e", 0.5428, 0.25, 0.3427], ["S", "2e", 0.7291, 0.25, 0.9954], ["S", "2e", 0.9925, 0.25, 0.6717]], "relaxed_in": "r²SCAN", "before_relaxation": {"source": "a calculated one from the Alexandria database", "space_group": "P2_1/m", "cell": {"a": 6.578, "b": 3.727, "c": 9.088, "beta": 101.74}, "sites": [["Mg", "2e", 0.2183, 0.25, 0.4623], ["Zr", "2e", 0.3474, 0.25, 0.8342], ["S", "2e", 0.5418, 0.25, 0.3434], ["S", "2e", 0.7286, 0.25, 0.9951], ["S", "2e", 0.9935, 0.25, 0.672]]}}, "values": {"formation_energy_eV_per_atom": -1.7, "energy_above_hull_meV_per_atom": 46, "cohesive_energy_eV_per_atom": 4.95, "band_gap_eV": 1.42, "gap_is_direct": true, "least_direct_gap_eV": 1.42, "density_g_per_cm3": 3.27, "volume_Å3_per_atom": 21.51, "magnetic_order": "none", "dimensions_of_bonding": 3, "is_polar": false, "nearest_neighbours_Å": {"Mg–S": 2.48, "Zr–S": 2.48}, "neighbours": {"Mg": "6 S at 2.48 to 2.82 Å [MgS₆ octahedron, uneven bonds, angles 82 to 103°]", "Zr": "6 S at 2.48 to 2.65 Å [ZrS₆ octahedron, angles 86 to 95°]", "S1": "3 Mg (1 at 2.56 and 2 at 2.82 Å) and 2 Zr at 2.65 Å", "S2": "3 Zr (2 at 2.53 and 1 at 2.62 Å)", "S3": "1 Zr at 2.48 Å and 3 Mg (2 at 2.48 and 1 at 2.62 Å)"}, "shortest_distances_of_other_pairs_Å": {"Mg–Zr": 3.31, "Mg–Mg": 3.57, "Zr–Zr": 3.72}, "lowest_mixture_of_other_formulas": [{"formula": "ZrS2", "space_group": "P-3m1", "share_of_atoms": 0.6, "formation_energy_eV_per_atom": -1.793, "structure_is_from": "the Materials Project"}, {"formula": "MgS", "space_group": "Fm-3m", "share_of_atoms": 0.4, "formation_energy_eV_per_atom": -1.677, "structure_is_from": "the Materials Project"}], "energy_above_that_mixture_meV_per_atom": 46}, "notes_on_the_results": {"notes": ["Through its 6 S, Mg shares a face with 1 Zr, edges with 6 Mg, and corners with 6 Zr. Through its 6 S, Zr shares a face with 1 Mg, edges with 4 Zr, and corners with 6 Mg.", "Another structure of this formula, one built by analogy in space group Pnma, lies 79 meV per atom above the crystal.", "No moments survive from a start with parallel spins.", "The band gap is direct, at Γ."]}, "run_times": {"relaxation_and_ground_state": ["The learned potential PET-MAD, first guess at the structure, which DFT may not use (10 atoms): 20 s on 4 vCPUs (AMD EPYC).", "r²SCAN single point, 2 runs (10 atoms): 9 s (168 k-points) and 13 s (48 k-points, spin-polarised) on 4 vCPUs (AMD EPYC).", "r²SCAN relaxation (10 atoms, 48 k-points, 8 steps): 19 s on 4 vCPUs (AMD EPYC).", "r²SCAN single point with band energies (10 atoms, 48 k-points, bands at 113 k-points): 9 s on 16 vCPUs (AMD EPYC).", "r²SCAN single point with band energies (10 atoms, 48 k-points, bands at 11 k-points): 9 s on 4 vCPUs (AMD EPYC).", "Together these used 7.1 vCPU-minutes."]}}